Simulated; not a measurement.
{"material": "LuRu", "structure_type": "space group Pm-3m", "space_group": "Pm-3m (221)", "method": "Plane-wave PAW DFT, on a perfect, fully ordered crystal. r²SCAN, PBEsol and RPBE each relaxed it at 0 K within its space group, and searched its primitive cell for a lower electronic or magnetic state. Each keeps its own lattice. The main method is r²SCAN, whose lattice and moments any further method takes, with no such search. Spin–orbit coupling is left out unless it's named. Each film or square line is a flawless single crystal at 295 K, with the bulk's bands, and with walls that are assumed to scatter every electron diffusely. Grain boundaries, liners, surface states and confinement are left out, so the narrowest widths only show that model's limit. It's solved in the relaxation-time approximation, in which each state takes the transport time of the nearest patch of the Fermi surface in the bulk's full Boltzmann solution for scattering by phonons. A mean is over 192 evenly spread orientations, as for long grains in series.", "lab_check": "This model passed its lab check on elemental metals' films. With diffuse faces the main method differed from 16 measured rises in resistivity of thin single-crystal films, of 6 elemental metals and nearly all from one laboratory, by 39% on average (12 too low), where our limit for passing is 50%, and gave about half of the one magnet's. It differed from 12 less certain values by a factor of 1.5 on average. An earlier study of this model missed a stricter limit on more films. Lines are unchecked. No compound has a firm check.", "conventional_cell_by_method": {"r²SCAN": {"a_A": 3.3123}, "PBEsol": {"a_A": 3.2857}, "RPBE": {"a_A": 3.3707}}, "primitive_cell_in_r²SCAN": {"vectors_A": [[3.3123, 0.0, 0.0], [0.0, 3.3123, 0.0], [0.0, 0.0, 3.3123]], "fractional_sites": [["Lu", 0.0, 0.0, 0.0], ["Ru", 0.5, 0.5, 0.5]]}, "largest_difference_from_a_fuller_solution_on_the_Cartesian_axes_at_5_to_20_nm_percent": {"r²SCAN": 0.8, "PBEsol": 2.4, "RPBE": 2.1, "r²SCAN with spin–orbit coupling": 1.0}, "widths_nm": [2, 3, 4, 5, 7, 10, 15, 20, 30, 50], "mean_resistivity_uohm_cm": {"r²SCAN": {"bulk": 6.94, "film": [24.0, 18.9, 16.2, 14.4, 12.4, 10.8, 9.47, 8.8, 8.14, 7.63], "line": [44.3, 32.1, 25.9, 22.1, 17.8, 14.5, 11.9, 10.6, 9.3, 8.3]}, "PBEsol": {"bulk": 9.14, "film": [25.6, 20.6, 18.0, 16.3, 14.3, 12.7, 11.5, 10.9, 10.2, 9.78], "line": [44.2, 32.8, 26.9, 23.4, 19.3, 16.2, 13.7, 12.5, 11.3, 10.4]}, "RPBE": {"bulk": 9.64, "film": [27.5, 22.0, 19.1, 17.3, 15.2, 13.5, 12.1, 11.5, 10.8, 10.3], "line": [47.3, 35.0, 28.7, 24.9, 20.5, 17.1, 14.5, 13.2, 12.0, 11.0]}, "r²SCAN with spin–orbit coupling": {"bulk": 7.59, "film": [24.9, 19.7, 16.9, 15.2, 13.1, 11.4, 10.1, 9.45, 8.79, 8.28], "line": [45.1, 32.8, 26.6, 22.8, 18.5, 15.1, 12.5, 11.2, 9.94, 8.95]}}, "least_and_most_of_the_orientations_tried_in_r²SCAN_uohm_cm": {"film": {"5 nm": [11.4, 18.0], "10 nm": [9.24, 12.5], "20 nm": [8.08, 9.6]}, "line": {"5 nm": [16.7, 25.7], "10 nm": [11.8, 16.1], "20 nm": [9.27, 11.3]}}, "by_top_face_in_r²SCAN_uohm_cm": {"(001), with the current along [100]": {"film": {"5 nm": 11.4, "10 nm": 9.24, "20 nm": 8.08}, "line": {"5 nm": 16.7, "10 nm": 11.8, "20 nm": 9.27}}, "(001), with the current at right angles to [100]": {"film": {"5 nm": 11.4, "10 nm": 9.24, "20 nm": 8.08}, "line": {"5 nm": 16.7, "10 nm": 11.8, "20 nm": 9.27}}, "(110), with the current along [001]": {"film": {"5 nm": 12.3, "10 nm": 9.6, "20 nm": 8.22}, "line": {"5 nm": 16.9, "10 nm": 11.9, "20 nm": 9.36}}, "(110), with the current at right angles to [001]": {"film": {"5 nm": 18.0, "10 nm": 12.5, "20 nm": 9.6}, "line": {"5 nm": 22.3, "10 nm": 14.7, "20 nm": 10.7}}, "(111), with the current along [10-1]": {"film": {"5 nm": 16.0, "10 nm": 11.6, "20 nm": 9.18}, "line": {"5 nm": 22.4, "10 nm": 14.7, "20 nm": 10.8}}, "(111), with the current at right angles to [10-1]": {"film": {"5 nm": 16.0, "10 nm": 11.6, "20 nm": 9.18}, "line": {"5 nm": 23.2, "10 nm": 14.9, "20 nm": 10.8}}}, "mean_resistivity_of_a_10_nm_line": {"range_across_methods_as_percent_of_their_mean": 17.0, "over_copper's_in_the_same_functional": {"r²SCAN": 1.78, "PBEsol": 2.02, "RPBE": 1.97, "r²SCAN with spin–orbit coupling": 1.86}}, "mean_resistivity_of_a_5_nm_line": {"range_across_methods_as_percent_of_their_mean": 12.0, "over_copper's_in_the_same_functional": {"r²SCAN": 1.52, "PBEsol": 1.63, "RPBE": 1.61, "r²SCAN with spin–orbit coupling": 1.57}}, "run_times": ["r²SCAN relaxation of the crystal, with a search for lower electronic states, in the DFT code (2 atoms): 33 s on 32 vCPUs (AMD EPYC 9755).", "PBEsol relaxation of the crystal, with a search for lower electronic states, in the DFT code (2 atoms): 12 s on 32 vCPUs (AMD EPYC).", "RPBE relaxation of the crystal, with a search for lower electronic states, in the DFT code (2 atoms): 13 s on 32 vCPUs (AMD EPYC).", "r²SCAN phonons and phonon-limited resistivity, in the DFT code (2 atoms): 81 s on 32 vCPUs (AMD EPYC).", "PBEsol phonons and phonon-limited resistivity, in the DFT code (2 atoms): 75 s on 32 vCPUs (AMD EPYC).", "RPBE phonons and phonon-limited resistivity, in the DFT code (2 atoms): 88 s on 32 vCPUs (Intel Xeon).", "r²SCAN with spin–orbit coupling phonons and phonon-limited resistivity, in the DFT code (2 atoms): 404 s on 32 vCPUs (Intel Xeon)."]}